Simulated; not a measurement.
{"property": "XPS core-level shifts at a defect", "host": "zinc-blende AlAs", "formula": "AlAs", "space_group": "F-43m", "defect": "a vacancy of As next to an interstitial H", "symbol": "v_As–H_i(-2)", "charge": -2, "series": ["Core-level shifts of the host's atoms around an interstitial guest next to a vacancy of As in zinc-blende AlAs"], "method": "Every value is calculated by DFT, and not measured, in the plane-wave PAW program VASP 6.6.1. The cell has 216 sites, on a lattice from r²SCAN in our DFT code, with one mean-value k-point, a cutoff of 320 eV and the PAW files Al_GW, As_GW and H. The start is the lowest state of this charge in an earlier search of many sites, shapes and spins, in r²SCAN and HSE06. Its relaxation is in the meta-GGA r²SCAN, as a closed shell. That state's bonds, charges and core levels are used to choose at most three atoms, within 5.5 Å of the defect. On that structure, r²SCAN, the screened hybrid HSE06 and the GGA PBEsol give each one's binding energy as the difference of two total energies (ΔSCF), without and with a whole core hole. Its electron leaves the cell, the valence electrons relax, and the atoms and the other core electrons are held. The hole has no spin, and there is no spin–orbit coupling. Such an energy holds a constant of the PAW file, so only its shift is given, from a reference in the same supercell. Our own code aligns each cell with the perfect one by its far atoms' core levels, and takes out the potential of a charged defect's images, as Kumagai and Oba's point charges (Phys. Rev. B 89, 195205) in the crystal's calculated static permittivity. Bader charges are from critic2, with the smooth valence density summed in the whole density's basins, so they can differ from all-electron ones. The warm-ups start from neutral atoms' density, which in a charged cell draws a harmless warning from VASP's mixer (BRMIX).", "definitions": "A positive shift is to a higher binding energy. It's that between two peaks of one sample, with one Fermi level, in the limit of few defects. A defect that moves the Fermi level also moves all the peaks together, which isn't counted. A charged defect's own potential is counted, with no screening by free carriers or by a nearby defect of the other sign. The initial-state part is from the Kohn–Sham core level in the ground state, and the screening part is the rest, which is negative where the electrons screen the hole better than at the reference. The final state is the one that an SCF with a closed shell reached, and there are no satellites, widths or intensities. Few atoms lie beside a dilute defect, so a shift doesn't show that its peak could be seen. A small v is a vacancy.", "lab_check": "This method missed its lab check, whose mark was a mean miss of 25%. On 36 shifts of a host's atom with one or two known bonds changed, r²SCAN's mean miss was 0.63 eV, or 56% of the measured shifts' mean size (59% in HSE06 and 52% in PBEsol). Of the 34 that were measured at 0.3 eV or more, it gave 33 the right sign and 1 almost no shift, but it gave the smaller shift of Si–H in silicon the wrong sign. All are lines of O, C, Si, Ge or As, so no metal's line was checked, and none was measured at a lone defect in a bulk crystal. They are of the same bond at a surface, at an interface or in a film, where its strain, screening and charge differ. Our shift was too large in 13 of the 14 where our defect was charged (mostly O–H), and too small in 15 of the 22 where it was neutral. On 6 shifts between two forms of a guest, mostly in heavily doped or implanted samples, r²SCAN's mean miss was 2.55 eV (89%), with every sign right. Most of that miss is from two shifts in SiO₂ between forms of opposite charge, which it made about 2.5 times too large.", "known_error": "In our tests in r²SCAN, a cell about twice as large moved 35 shifts at 16 charged defects by a mean 0.02 eV (1.5% of their mean size) and at most 0.08, and 12 shifts at 6 neutral ones by a mean 0.04 eV (6%) and at most 0.15, at a deep defect in silicon. A cutoff of 600 eV with harder PAW files for the light elements moved 20 shifts by a mean 0.01 eV (0.7%). Like atoms' core levels in the perfect cells differ by up to 0.04 eV, and mostly by under 0.01, so a shift of under 0.1 eV means little. Searching 61 defects again, with three times the random moves, found a lower state at 7 of their 183 stable charges (4%).", "notes": ["H has no core level.", "With one k-point, atoms that should be alike beside a deep defect in silicon can differ in their places and shifts, and the most shifted of them is the one given. This host has shown the same error.", "In our tests on a few gas molecules, the frozen core of this PAW file for Al put two Al 2p shifts a mean 0.15 eV (12%) off all-electron ΔSCF's in PySCF.", "This PAW file for As freezes the shallow 3d shell that holds the hole, which can put its shifts off, above all beside O or F. "], "lines": [{"line": "Al 2p", "atom": "Al1", "which": "part of the defect itself, on no site of Al's own or sharing one", "neighbours_in_r²SCAN": "1 H at 1.84 Å, 2 Al at 2.66 to 2.67 Å and 3 As at 2.67 to 2.92 Å", "Bader_charge_in_r²SCAN_e": 1.52, "against": "the line of Al in the perfect crystal", "shift_eV": {"r²SCAN": -1.17, "HSE06": -1.05, "PBEsol": -1.01}, "agreement_between_methods": "The three methods agree on the sign. They span 0.16 eV, or 15% of their mean size.", "parts_in_r²SCAN_eV": {"initial_state": -0.96, "screening": -0.21}, "alignment_and_images_included_in_r²SCAN_eV": -0.49, "reference_sites_in_r²SCAN": [{"neighbours": "4 As at 2.46 Å", "Bader_charge_e": 1.99}]}, {"line": "As 3d", "atom": "As4", "which": "the As whose bonds the defect changes most, or one of several such, which is on or near a site of its own, 2.2 Å from the nearest part of the defect", "neighbours_in_r²SCAN": "4 Al at 2.44 to 2.91 Å", "Bader_charge_in_r²SCAN_e": -1.86, "against": "the line of As in the perfect crystal", "shift_eV": {"r²SCAN": -1.05, "HSE06": -1.05, "PBEsol": -0.97}, "agreement_between_methods": "The three methods agree on the sign. They span 0.08 eV, or 8% of their mean size.", "parts_in_r²SCAN_eV": {"initial_state": -0.91, "screening": -0.14}, "alignment_and_images_included_in_r²SCAN_eV": -0.48, "reference_sites_in_r²SCAN": [{"neighbours": "4 Al at 2.46 Å", "Bader_charge_e": -1.99}]}, {"line": "Al 2p", "atom": "Al6", "which": "of the Al at and around the defect, the one with the largest initial-state shift, which is bonded to the defect's own Al", "neighbours_in_r²SCAN": "3 As at 2.49 to 2.61 Å and 1 Al at 2.67 Å", "Bader_charge_in_r²SCAN_e": 1.04, "against": "the line of Al in the perfect crystal", "shift_eV": {"r²SCAN": -1.37, "HSE06": -1.32, "PBEsol": -1.19}, "agreement_between_methods": "The three methods agree on the sign. They span 0.18 eV, or 14% of their mean size.", "parts_in_r²SCAN_eV": {"initial_state": -1.23, "screening": -0.14}, "alignment_and_images_included_in_r²SCAN_eV": -0.48, "reference_sites_in_r²SCAN": [{"neighbours": "4 As at 2.46 Å", "Bader_charge_e": 1.99}]}], "structure_in_r²SCAN": {"shape": "One Al lies between the sites, with 1 H at 1.84 Å, 2 Al at 2.66 to 2.67 Å and 3 As at 2.67 to 2.92 Å. One H lies between the sites, with 2 Al at 1.62 to 1.84 Å. A 4-fold site of As is empty, 1.30 Å from the Al and 1.19 Å from the H. A 4-fold site of Al is empty, 1.24 Å from the Al and 2.57 Å from the H. The two empty sites are 2.46 Å apart. Those two atoms are 1.84 Å apart.", "largest_force_eV_per_Å": 0.03, "triplet_above_the_closed_shell_at_this_structure_and_k_point_eV": 0.96, "nearest_and_most_shifted_atoms": {"columns": "atom, x, y and z (Å from the defect's middle), Bader charge (e), and initial-state shift (eV; Al 2p and As 3d) from its own site in the perfect crystal, or for one of the defect's own atoms from its reference", "rows": ["Al1 0.373 0.387 0.264 +1.52 -0.96", "H2 -0.844 -0.866 -0.324 -0.81 –", "Al3 -1.926 -1.926 -0.903 +2.03 -0.71", "As4 -0.435 2.174 -1.890 -1.86 -0.91", "As5 2.167 -0.438 -1.891 -1.86 -0.90", "Al6 1.055 -1.608 1.896 +1.04 -1.23", "Al7 -1.611 1.069 1.891 +1.03 -1.23", "As8 2.231 2.237 0.782 -1.93 -0.84", "As9 -0.457 -3.393 -2.178 -2.01 -0.56", "As10 -3.392 -0.452 -2.173 -2.01 -0.56", "As11 -3.262 -3.259 0.694 -1.99 -0.36", "Al12 0.986 -1.867 -3.469 +1.97 -0.65", "Al13 -1.866 0.991 -3.467 +1.97 -0.64", "As14 -3.161 -0.371 3.425 -1.95 -0.49", "As15 -0.377 -3.159 3.427 -1.95 -0.50", "Al16 3.646 0.862 -3.389 +1.95 -0.47", "As17 -0.473 2.419 3.639 -2.01 -0.74", "As18 2.414 -0.467 3.637 -2.01 -0.74"]}, "primitive_cell_Å": ["2.8394 -2.8394 0.0000", "-2.8394 0.0000 -2.8393", "2.8394 2.8394 0.0000"], "supercell_matrix": [[-3, -6, -3], [-3, 0, 3], [-3, 0, -3]], "nearest_image_Å": 17}, "run_times": ["r²SCAN relaxation in VASP, with core levels and a triplet's single point (216 atoms): 944 s on 16 vCPUs (Intel Xeon).", "r²SCAN relaxation of the perfect cell in VASP, with core levels (216 atoms): 472 s on 16 vCPUs (AMD EPYC).", "r²SCAN single point in VASP, and its Bader charges in critic2, 2 runs (216 atoms): 317 to 547 s each on 16 vCPUs (AMD EPYC, Intel Xeon).", "r²SCAN single points without a core hole and with each, in VASP, from a semilocal warm-up, 3 runs (216 atoms): 641 to 1,253 s each on 16 vCPUs (AMD EPYC).", "HSE06 single point without a core hole, in VASP, from a semilocal warm-up, 2 runs (216 atoms): 947 to 1,875 s each on 16 vCPUs (AMD EPYC).", "HSE06 single point with a core hole, in VASP, from a semilocal warm-up, 5 runs (216 atoms): 1,157 to 1,848 s each on 16 vCPUs (AMD EPYC).", "PBEsol single points without a core hole and with each, in VASP, from a semilocal warm-up, 3 runs (216 atoms): 235 to 841 s each on 16 vCPUs (AMD EPYC).", "PBEsol single point without a core hole, in VASP, from a semilocal warm-up (216 atoms): 310 s on 16 vCPUs (AMD EPYC)."]}